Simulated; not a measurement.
{"formula": "LiMg4Os2H13", "space_group": "P6_3/mmc", "property": "point defect", "of": {"defect": "H vacancy", "site": ["H", "2b", 0, 0, 0.25]}, "method": {"name": "DD-RSH-CAM supercell at one k-point, with the atoms held where r²SCAN left them after a search in PBEsol, and corrected for its size", "program": "VASP 6.6.1, with our DFT code for the band gap and the permittivities, and pydefect 0.10.1 for the correction", "known_error": "Seven anion vacancies' levels were 0.2 eV from measured ones on average."}, "notes": ["Charges from +1 to −1 were calculated, in a supercell of 160 atoms whose images lie 9.4 Å apart. There, at one mean-value k-point, away from Γ, VASP relaxed nine defect structures with PBEsol, and then, with r²SCAN, the best at each charge that the defect held. A relaxation stops, often at its first step in the second functional, once it is predicted to gain under 4 meV more in the first or 8 meV in the second, and that gain is counted. One that runs out of steps may have up to 50 meV left. The size correction (after Kumagai and Oba) uses a static permittivity of 8.5 to 18.9 by axis. Of three sites it is on the one that is lowest at a charge of +1, by 1.67 and 1.74 eV in PBEsol. Its other charges were started only there, and on another site its levels may differ.", "The remaining notes are on the crystal's structure and ground state.", "The gap in r²SCAN is typically 20 to 30% too narrow, by our tests.", "With spin–orbit coupling a gap in r²SCAN is usually too narrow, so it needn't be nearer the real one than the gap without."], "caution": "Some of these results are doubtful; see the notes after them.", "structure": {"cell": {"a": 4.696, "c": 18.359}, "sites": [["Li", "2c", "1/3", "2/3", 0.25], ["Mg", "4e", 0, 0, 0.1493], ["Mg", "4f", "1/3", "2/3", 0.5525], ["Os", "4f", "1/3", "2/3", 0.1046], ["H", "2b", 0, 0, 0.25], ["H", "12k", 0.1648, 0.3296, 0.0514], ["H", "12k", 0.4992, 0.9984, 0.1604]], "relaxed_in": "r²SCAN", "starting_structure": "a calculated one from the Materials Project"}, "values": {"host_band_gap_eV": 5.81, "stable_charges": [1, 0, -1], "further_charges_may_be_stable": true, "transition_levels": [{"charges": "+1/0", "above_valence_band_eV": 3.91, "below_conduction_band_eV": 1.9}, {"charges": "0/-1", "above_valence_band_eV": 4.1, "below_conduction_band_eV": 1.7}]}, "ground_state": {"method": "r²SCAN", "program": "our DFT code", "energy_above_hull_meV_per_atom": 0, "magnetic_order": "none"}, "notes_on_the_results": {"notes": ["VASP then ran DD-RSH-CAM on three of the defect's structures and on the perfect cell, with the atoms held. Those are the states that were stable in r²SCAN or might become so, and the hybrid hasn't tested any other charge. The valence-band top is the perfect cell's highest level, moved by r²SCAN's step from its k-point to the true top, and the gap of 5.8 eV is DD-RSH-CAM's by our DFT code. These values leave out spin–orbit coupling, which narrows the ground state's gap by 0.13 eV. DD-RSH-CAM's share of exact exchange falls from 100% at short range to 24% at long range, which is the inverse of the crystal's electronic permittivity, and is half way between at 0.4 Å. Where a band edge is made of d levels whose shell isn't full, DD-RSH-CAM's gap can be far too wide: by 1 to 3 eV in the monoxides from MnO to NiO (Liu et al., 2020, J. Phys.: Condens. Matter 32, 015502). In our tests it is 0.7 eV too wide in TiO₂, whose shell is empty, and in LiCoO₂, whose cobalt has no moment, it is 6.5 eV where HSE06 gives 4.2.", "As the Fermi level rises through the gap, the defect's charge seems to go from +1 to 0, then −1. (+1/0) lies 3.91 eV above the valence-band top and 1.90 eV below the conduction-band bottom. (0/−1) lies 4.10 eV above the valence-band top and 1.70 eV below the conduction-band bottom.", "Counting from the valence-band top, the study from r²SCAN's energies, in HSE06's gap of 4.6 eV, has (+1/0) at 3.16 eV; (0/−1) at 3.48 eV. That puts (+1/0) 1.43 eV and (0/−1) 1.11 eV below HSE06's conduction-band bottom.", "At a charge of +1, its 2 nearest Mg (at first 1.85 Å away) move about 0.3 Å outwards. At a charge of 0, with one unpaired electron and 79% of the atoms' spin on two Mg and six Os, its 2 nearest Mg (at first 1.85 Å away) move about 0.05 Å inwards. At a charge of −1, its 2 nearest Mg (at first 1.85 Å away) move about 0.3 Å inwards.", "The study in r²SCAN has these doubts, which the hybrid hasn't tested. A separate search, for the crystal's doping limits, found this defect lower, with a formation energy at the valence-band top of 3.62 eV at a charge of −1, though perhaps on another site. So a stable charge or a level may be missing or wrong here.", "The charge 0 is stable by only 0.09 eV, which is within this method's error, so it may not be stable at all."]}, "run_times": {"this_property": ["Our DFT code, r²SCAN DFPT permittivity and Born charges with their ground state (40 atoms, 50 k-points, further k-points of its own for the field's response): 14 s on 16 vCPUs (AMD EPYC).", "Our DFT code, RPA@r²SCAN dielectric matrix at one q-point with its ground state (40 atoms, 4 k-points, 1,463 empty bands, 150 eV screening cutoff): 37 s on 16 vCPUs (AMD EPYC).", "Our DFT code, DD-RSH-CAM single point (40 atoms, 16 k-points): 41 s on 16 vCPUs (AMD EPYC).", "Our DFT code, DD-RSH-CAM's screened stand-in single point with band energies (40 atoms, 16 k-points, bands at 1 k-point): 40 s on 16 vCPUs (AMD EPYC).", "Our DFT code, HSE06 single point with band energies (40 atoms, 16 k-points, bands at 1 k-point): 35 s on 16 vCPUs (AMD EPYC).", "Our DFT code, r²SCAN single point with band energies (40 atoms, 72 k-points, bands at 4 k-points): 14 s on 4 vCPUs (AMD EPYC).", "Our DFT code, r²SCAN DFPT Γ-point phonons, permittivity and Born charges with their ground state (40 atoms, 50 k-points, further k-points of its own for the field's response): 68 s on 16 vCPUs (AMD EPYC).", "pydefect, finite-size charge corrections, 10 runs: 2 to 6 s each on 4 vCPUs (AMD EPYC), summing to 30 s.", "Its runs, timed or not, include those on the perfect crystal, and the semilocal search for the defect's structures."]}}